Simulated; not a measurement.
{"formula": "TiNbAs", "space_group": "Pmmn", "property": "plasma frequency and Fermi velocity", "method": {"name": "r²SCAN", "program": "The DFT code and BoltzTraP2 26.3.1", "known_error": "In our tests on 28 metals, its plasma frequencies missed the measured ones by 13% in the median and were mostly too high, most of all in the magnets Fe and FeSn, at 1.7 and 2.6 times the measured."}, "notes": ["BoltzTraP2 interpolated the bands from 2268 irreducible k-points. The sums over the Fermi surface are at 300 K, without spin–orbit coupling. The plasma frequency is Drude's, unscreened. All electrons are taken to have one mean free path λ, which isn't calculated. Correlations that make electrons heavier are left out."], "caution": "The crystal's structure or ground state is in some doubt; see the notes after the results.", "values": {"plasma_frequency_eV": 3.38, "rms_fermi_velocity_1e5_m_per_s": 3.51, "resistivity_times_mean_free_path_1e-16_ohm_m2": 16.8, "lowest_plasma_frequency_eV": 2.67, "highest_plasma_frequency_eV": 3.74, "resistivity_times_mean_free_path_along_best_axis_1e-16_ohm_m2": 14.7, "resistivity_times_mean_free_path_along_worst_axis_1e-16_ohm_m2": 22.5}, "structure": {"origin_choice": 2, "cell": {"a": 3.536, "b": 4.013, "c": 7.083}, "sites": [["Ti", "2a", 0.25, 0.25, 0.1446], ["Nb", "2b", 0.25, 0.75, 0.5094], ["As", "2a", 0.25, 0.25, 0.7843]], "relaxed_in": "r²SCAN", "starting_structure": "a calculated one from the Alexandria database"}, "ground_state": {"method": "r²SCAN", "program": "dft", "energy_above_hull_meV_per_atom": 63, "magnetic_order": "none"}, "notes_on_the_results": {"notes": ["The plasma frequency is 3.74 eV along b, 3.62 along a and 2.67 along c, with a root mean square of 3.38. On their own k-mesh, these sums have 0.59 states per eV and atom at the Fermi level.", "The resistivity times λ is 14.7 × 10⁻¹⁶ Ω m² along b, 15.1 along a and 22.5 along c, with a harmonic mean of 16.8.", "The remaining notes are on the crystal's structure and ground state.", "The crystal lies 63 meV per atom above another structure of this formula, one from OQMD in space group Pnma."]}, "run_times": {"this_property": ["r²SCAN single point with band energies (6 atoms, 432 k-points, bands at 132 k-points): 9 s on 4 vCPUs (Intel Xeon).", "r²SCAN single point with band energies, 6 runs (6 atoms, 432 k-points): from 5 s (bands at 340 k-points) to 18 s (bands at 2,268 k-points) on 16 vCPUs (Intel Xeon), summing to 53 s.", "BoltzTraP2, band interpolation and Boltzmann transport, 4 runs (6 atoms, 7 bands): from 4 s (132 irreducible k-points) to 27 s (2,268 irreducible k-points) on 4 vCPUs, summing to 42 s.", "Together these used 18 vCPU-minutes."]}}